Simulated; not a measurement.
{"formula": "K5EuTaP4", "space_group": "Cc", "property": "band gap", "method": {"name": "HSE06, without phonons or spin–orbit coupling", "program": "our DFT code", "known_error": "In our tests on three rock-salt chalcogenides of divalent europium, HSE06's gap was 1 to 1.5 eV narrower than the measured one, and we have no test on its other compounds."}, "notes": ["The least direct gap is taken within one spin.", "With divalent europium this gap depends on the code: VASP's is usually about 0.3 eV narrower than our DFT code's.", "HSE06's band edges were sought on its k-mesh, at points where the ground state's bands lie at or near their edges, and where its own levels pointed to a narrower gap. So a place that symmetry doesn't fix is usually taken from those bands, and is only rough.", "HSE06 with spin–orbit coupling isn't set up here for magnets.", "Spin–orbit coupling, which is left out, may change this gap.", "Coordinates of k are in the reciprocal axes of the conventional cell.", "The remaining notes are on the crystal's structure and ground state.", "r²SCAN can make the volume of a compound of divalent Eu 5% too small.", "r²SCAN puts europium's filled 4f states too high, so the real gap may be much wider than r²SCAN's.", "The ground state's two gaps alone don't show whether spin–orbit coupling has inverted the bands.", "r²SCAN+rVV10 can choose the wrong magnetic order, or give one to a crystal that really has none."], "caution": "The crystal's structure or ground state is in some doubt; see the notes after the results.", "structure": {"cell": {"a": 9.996, "b": 17.508, "c": 7.603, "beta": 93.66}, "sites": [["K", "4a", 0, 0.029, 0], ["K", "4a", 0.0069, 0.3615, 0.316], ["K", "4a", 0.2295, 0.4289, 0.7685], ["K", "4a", 0.2933, 0.0681, 0.344], ["K", "4a", 0.2963, 0.265, 0.4987], ["Eu", "4a", 0.2019, 0.235, 0.0084], ["Ta", "4a", 0.0034, 0.1698, 0.6049], ["P", "4a", 0.0211, 0.1737, 0.2915], ["P", "4a", 0.1972, 0.1077, 0.7395], ["P", "4a", 0.2981, 0.3919, 0.1736], ["P", "4a", 0.4982, 0.2017, 0.2157]], "relaxed_in": "r²SCAN+rVV10", "starting_structure": "a guess, made by putting other elements into another crystal's structure, and relaxing or resizing it with learned potentials"}, "values": {"band_gap_eV": 1.75, "gap_type": "indirect", "valence_top_at": "near k = (0.22, 0, −0.44)", "conduction_bottom_at": "zone-boundary point k = (0, 1, 0)", "least_direct_gap_eV": 1.82, "least_direct_gap_at": "zone-boundary point k = (0.5, 0.5, −0.5)", "band_gap_with_spin_orbit_eV": null}, "ground_state": {"method": "r²SCAN+rVV10", "program": "our DFT code", "energy_above_hull_meV_per_atom": 0, "band_gap_eV": 0.37, "band_gap_with_spin_orbit_eV": 0.19, "magnetic_order": "ferromagnetic", "kind_of_order_is_decided_in_this_method": false}, "notes_on_the_results": {"notes": ["Both edges belong to the majority spin.", "The remaining notes are on the crystal's structure and ground state.", "The magnetic order is undecided, since the lowest states are too close to rank with confidence."]}, "run_times": {"this_property": ["Our DFT code, HSE06 single point with band energies (22 atoms, 12 k-points, bands at 7 k-points, spin-polarised): 1.8 min on 32 vCPUs (Intel Xeon)."]}}